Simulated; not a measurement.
{"formula": "SrLaNi8B2", "space_group": "P6/mmm", "property": "Bader charges", "method": {"name": "r²SCAN, with Bader's analysis of the density", "program": "our DFT code", "known_error": "In our tests on over 100 crystals, our DFT code's and VASP's mean charges of an element differed by 0.01 e in the median, and by about 0.3 e at most, in perchlorates, where our DFT code's match a calculation with all the electrons."}, "notes": ["Sites are numbered by element in the order of the structure's list, and are given only where an element's atoms differ by 0.05 e or more.", "A Bader charge is not an oxidation state: in a salt it's usually smaller, and in an alloy it also counts how the atoms share the space.", "Our own script averages the atoms' charges, and gives any maximum of the density on a bond between two like atoms of a non-metal or metalloid to those atoms.", "Electrons between the atoms, as in an electride, count as an atom's unless the density has a maximum there."], "values": {"mean_charges_e": {"Sr": 1.25, "La": 1.42, "Ni": -0.25, "B": -0.33}, "charges_of_unlike_sites_e": {"Ni1": -0.31, "Ni2": -0.23}, "mean_basin_volumes_Å3": {"Sr": 14.7, "La": 20.0, "Ni": 12.8, "B": 8.0}}, "structure": {"cell": {"a": 5.087, "c": 6.849}, "sites": [["Sr", "1a", 0, 0, 0], ["La", "1b", 0, 0, 0.5], ["Ni", "2d", "1/3", "2/3", 0.5], ["Ni", "6i", 0.5, 0, 0.2039], ["B", "2c", "1/3", "2/3", 0]], "relaxed_in": "r²SCAN", "starting_structure": "a calculated one, made by putting other elements into a structure from the Materials Project or the Crystallography Open Database and relaxing it with the learned potential PET-OMat"}, "ground_state": {"method": "r²SCAN", "program": "our DFT code", "energy_above_hull_meV_per_atom": 1, "magnetic_order": "none"}, "run_times": {"this_property": ["Our DFT code, r²SCAN single point with Bader charges (12 atoms, 800 k-points): 47 s on 4 vCPUs (AMD EPYC)."]}}